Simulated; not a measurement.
{"formula": "FrAgF6", "space_group": "R-3m", "property": "spin–orbit splittings at the band edges", "method": {"name": "r²SCAN with spin–orbit coupling", "program": "dft", "known_error": "In our tests on 11 semiconductors with no atom heavier than tellurium, r²SCAN's split-off energies were typically 5% under the measured ones (in Carrier and Wei, arXiv:cond-mat/0403409), while its gaps are usually too narrow, and its spin splittings have had only one test against measurement (Sakano et al., arXiv:1205.3005)."}, "notes": ["The bands, and so the gap, were made self-consistent with spin–orbit coupling, with no atom moved.", "The crystal has an inversion, which with time reversal keeps every level twofold, so no band's spins are split.", "Coordinates of k are in the reciprocal axes of the conventional cell.", "The remaining notes are on the crystal's structure and ground state.", "Nearly all the compounds of Fr from which the hull is built are copies of like elements' compounds, so a missing competing phase is likelier than usual.", "In our tests on oxides and fluorides of Cu or Ag that is beyond divalent, the gap in r²SCAN was typically 45 to 65% narrower than HSE06's, which may itself be too wide.", "With spin–orbit coupling a gap in r²SCAN is usually too narrow, so it needn't be nearer the real one than the gap without."], "caution": "Some of these results are doubtful; see the notes after them.", "structure": {"cell": {"a": 8.049, "c": 8.114}, "sites": [["Fr", "3a", 0, 0, 0], ["Ag", "3b", 0, 0, 0.5], ["F", "18h", 0.11, 0.89, 0.6368]], "relaxed_in": "r²SCAN", "starting_structure": "a guess, made by putting other elements into another crystal's structure, with its cell estimated from like compounds, by learned potentials and a fit to DFT's volumes"}, "values": {"r²SCAN_gap_without_the_coupling_eV": 2.11, "r²SCAN_gap_with_the_coupling_eV": 1.89, "valence_top_at": "zone-boundary point k = (0.5, 0, 0.5)", "conduction_bottom_at": "zone-boundary point k = (0.5, 0.5, 0)", "valence_spin_splitting_meV": 0, "valence_spin_splitting_coefficient_α_eV_Å": 0, "conduction_spin_splitting_meV": 0, "conduction_spin_splitting_coefficient_α_eV_Å": 0}, "ground_state": {"method": "r²SCAN", "program": "dft", "energy_above_hull_meV_per_atom": 0, "magnetic_order": "none"}, "notes_on_the_results": {"notes": ["Without the coupling, the valence edge at the zone-boundary point k = (0, 1, 0.5) has three levels within 114 meV. With it, the second pair of levels there lies 330 meV lower than the first, and the third 341 meV lower. The closest fit to one threefold level has a split-off energy of 319 meV, with the reverse of the coupling's sign in p orbitals. That doesn't count as a value, since without the coupling another level lies only 260 meV beyond them, and may be among those pairs.", "Without the coupling, the conduction edge isn't a threefold level that lies clear of the other bands, so it gets no split-off energy."]}, "run_times": {"this_property": ["r²SCAN+SOC single point with band energies (8 atoms, 80 k-points, with a search for the band edges over many further k-points): 57 s on 16 vCPUs (Intel Xeon)."]}}